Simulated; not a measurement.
{"formula": "Sc3Zr3RuTe2", "space_group": "P-62m", "property": "orbital make-up of the electronic states", "method": {"name": "r²SCAN, with Löwdin's projections of the states", "program": "our DFT code", "known_error": "In our tests on 61 crystals, our DFT code and VASP agreed within 0.05 eV on a centre and 1 point on a share nine times in ten, but another choice of orbitals often changes a share by 10 to 60% of itself, and typically moves a centre by 0.1 eV, or by 0.3 for an early metal's d and 0.7 for a metal's p."}, "notes": ["Our DFT code projects the states on free atoms' orbitals, made orthogonal by Löwdin's method, and our own script averages over energy, so counts and shares are approximate.", "A shell's centre is the mean energy of the middle 80% of its filled states, over all its element's atoms, and its marks are the means around their 10% and 90% points. Its count includes its share of the bonds, so a formally empty shell has one too.", "Energies are from the Fermi level, and states are counted down to −12 eV, or −17 for Sc 3d, Zr 4d, Te 5s and Te 5p. A shell may have gaps between its marks, so its centre is a mean and needn't be a level. Weight in a distant band can pull a mark far out, and the centre too.", "Densities of states are of both spins, and are converged to about 5%, except beside narrow peaks and in dips. Those at the Fermi level are averaged over about 0.1 eV, so beside a steep edge they take in its tail.", "The rest of the states lies in shells that aren't named, such as most elements' outer s, or in no orbital, as between the atoms. Most metals' empty p shells aren't projected on, so their neighbours' counts and shares take in part of that weight.", "The d shell of Sc is wide enough to take in part of the neighbours' states, so its weight in the filled states and at the Fermi level can be too high.", "These states are calculated without spin–orbit coupling, which would split Te 5p."], "values": {"filled_shells": {"Sc 3d": {"electrons_per_atom": 1.9, "centre_eV": -1.88, "lower_mark_eV": -4.4, "upper_mark_eV": -0.5}, "Zr 4d": {"electrons_per_atom": 3.3, "centre_eV": -1.96, "lower_mark_eV": -5.7, "upper_mark_eV": -0.5}, "Ru 4d": {"electrons_per_atom": 7.5, "centre_eV": -2.58, "lower_mark_eV": -3.0, "upper_mark_eV": -1.2}, "Te 5s": {"electrons_per_atom": 1.6, "centre_eV": -13.2, "lower_mark_eV": -13.7, "upper_mark_eV": -11.7}, "Te 5p": {"electrons_per_atom": 4.3, "centre_eV": -5.13, "lower_mark_eV": -6.3, "upper_mark_eV": -3.1}}, "states_at_the_fermi_level_per_eV_per_atom": 0.45, "mean_states_per_eV_per_atom_in_ranges_from_the_fermi_level": {"−1.5 to 0 eV": 0.78, "−0.3 to 0 eV": 0.33, "0 to 0.3 eV": 1.18, "0 to 1.5 eV": 0.92}, "shares_at_the_fermi_level_percent": {"Sc 3d": 38, "Zr 4d": 38, "Ru 4d": 8, "Te 5p": 1, "the rest": 14}, "states_at_the_fermi_level_per_eV_per_atom_of_its_element": {"Sc 3d": 0.51, "Zr 4d": 0.51, "Ru 4d": 0.34, "Te 5s": 0.006, "Te 5p": 0.025}}, "structure": {"cell": {"a": 7.742, "c": 3.703}, "sites": [["Sc", "3f", 0.2394, 0, 0], ["Zr", "3g", 0.5982, 0, 0.5], ["Ru", "1b", 0, 0, 0.5], ["Te", "2c", "1/3", "2/3", 0]], "relaxed_in": "r²SCAN", "starting_structure": "a calculated one from the Open Quantum Materials Database"}, "ground_state": {"method": "r²SCAN", "program": "our DFT code", "energy_above_hull_meV_per_atom": 83, "magnetic_order": "none"}, "notes_on_the_results": {"notes": ["Within 1.5 eV of the Fermi level the density of states, per eV and atom and averaged over about 0.1 eV, is highest (1.54) at the upper end of that range. Within 1.5 eV of the Fermi level it is lowest (0.32) at −0.15 eV."]}, "run_times": {"this_property": ["Our DFT code, r²SCAN single point with density of states (9 atoms, 360 k-points, 1,800-point k-mesh for the density of states): 36 s on 16 vCPUs (Intel Xeon)."]}}